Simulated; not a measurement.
{"step": "the O vacancy + H₂ → 2 H on its cations", "site": "a vacancy of O", "place": "6.0 Å into the amorphous HfO₂ from interface 2, amorphous In₃GaZn₂O₈ over amorphous HfO₂", "stack": "amorphous HfO₂ on amorphous In₃GaZn₂O₈", "series": ["the reactions of one O vacancy (at O194, a vacancy of O) in a stack of amorphous HfO₂ on amorphous In₃GaZn₂O₈, by the reagent", "the step the O vacancy + H₂ → 2 H on its cations, at the O vacancy of amorphous HfO₂ in a stack of amorphous HfO₂ on amorphous In₃GaZn₂O₈, by its depth at interface 2, amorphous In₃GaZn₂O₈ over amorphous HfO₂", "the O vacancy + H₂ → 2 H on its cations, at the vacancy that O194 leaves in a stack of amorphous HfO₂ on amorphous InGa₃Zn₂O₈, and in stacks made from the same glass, by the channel's share of In among In and Ga"], "model": "The clean cell has 260 atoms and is 11.0 × 11.0 Å in the plane. It repeats 14 Å of amorphous In₃GaZn₂O₈ and 12 Å of amorphous HfO₂, with no vacuum. The periodic stack has 14 Å of amorphous In₃GaZn₂O₈ and 12 Å of amorphous HfO₂, with two abrupt interfaces and no hydrogen. Both glasses were melted and quenched together, with walls to keep their cations from mixing, on the learned potential NEP89, and then annealed on the learned potential PET-MAD, while a restraint kept the layers from polarising along the normal. This one was chosen from 8 that r²SCAN relaxed, by their energies, gaps, built-in fields and odd coordinations. It was quenched as InGaZnO₄, and In then replaced half of the Ga, evenly in depth and on the sites with more neighbours. r²SCAN aged it by keeping whichever of 812 local disturbances lowered it, and relaxed its atoms and its period at a fixed area. The glass rearranged on that replacement, with atoms moving by up to 2.3 Å, so a site may have other neighbours than in the InGaZnO₄ stack. The disorder of so small a cell leaves a built-in field of about 0.4 V/nm in the amorphous In₃GaZn₂O₈, in r²SCAN. It is one model of many possible local structures.", "method": "Plane-wave PAW DFT in our DFT code, with waves that fade out about a cutoff of 510 eV and end at 561, the one k-point (¼, ¼, ¼) and 0.01 eV of Gaussian smearing. A model of springs sketched routes for this step, with its possible partners and the sides from which they meet. A learned potential followed those, and proposed 2 routes. The meta-GGA r²SCAN took a single point at each one's top, and relaxed the ends of each, with all atoms free in a fixed lattice. It ran a climbing-image nudged elastic band of five inner images on 2 of them, and the one with about the lowest top is given, with a preference for the named bonds and for low ends. The values in the screened hybrid HSE06, the double range-separated hybrid HISS, r²SCAN+rVV10 and the GGA RPBE are single points on r²SCAN's structures. The periodic images of each stage's fitted dipole are removed by this study's own model of layered dielectrics. Every functional's start, top and end were solved with a search for lower electronic states. This is one step at one site of one model, and another mechanism can be lower. The energies have no vibrations, tunnelling or temperature.", "known_errors": "Against 10 measured activation energies of H₂'s reaction with dangling bonds and of the H's loss, with zero-point terms, HSE06 was 0.35 eV off on average (16% of their size). That missed our marks, but beat predicting no change between like cases. The others' mean misses were: HISS 0.36 eV (17%), r²SCAN 0.39 eV (18%). At the Si and Ge of a channel, its barriers counted from H₂ in the gas were on average 0.33 eV too low (21%), and its energies to free an H atom 0.48 eV too high (18%). Some of the measured barriers count from H₂ dissolved in the oxide, which could move that first error by 0.1 eV (6%) either way. Those are all in Si, SiGe, SiC or SiO₂, and no other material's, passivant's or step's energy was checked. In 162 cases drawn at random, a wider search from another seed found a top over 0.1 eV lower in r²SCAN for 11, by up to 1.05 eV (65% of its barrier). In 124 cases, VASP's r²SCAN barrier on the same structures differed by 0.01 eV on average (0.9%).", "notes": ["In r²SCAN the program warned that an end may lie above its minimum, which would make the barrier from it too low.", "In r²SCAN an atom over 5 Å away moves by over 0.4 Å between the ends, so the energies may include a change in the stack itself.", "The hybrids' values are single points on r²SCAN's path.", "In HSE06, HISS, r²SCAN, r²SCAN+rVV10 and RPBE the start has two electrons in the stack's own bands, or on atoms further from the site. Its energy then may depend on this thin cell, so no barrier or reaction energy uses it.", "In HSE06, HISS, r²SCAN, r²SCAN+rVV10 and RPBE the top has an electron in the stack's own bands, or on atoms further from the site. Its energy then may depend on this thin cell, so no barrier or reaction energy uses it."], "conventions": "The reaction energy is the end's less the start's. Each is this route's own local minimum, with the reactants or the products side by side, and their lowest form can lie well under it. Atoms keep their numbers in the clean stack, but for added ones and the site's own H, which follow those, and z runs across the layers. Each near atom is given in one periodic image, so a bond may cross the cell's edge. An IAO charge is an atom's charge in our DFT code's intrinsic atomic orbitals.", "bonds_in_r²SCAN": {"broken": ["In5–O260", "Hf144–O195", "Hf177–H262", "H261–H262"], "formed": ["In5–O191", "In27–O207", "Hf142–H262", "Hf158–H261", "Hf158–H262", "Hf163–H261", "Hf177–H261"]}, "paths": {"r²SCAN": {"note": "These energies are of the electronic state that the band followed. With the atoms unmoved, the search for lower states lowered the top by 0.20 eV. Only the start, top and end were searched.", "distance_along_it_angstrom": [0.0, 0.69, 1.37, 2.03, 2.63, 3.45, 4.37], "uncorrected_energy_eV": [0.0], "lengths_angstrom": {"In5–O191": [2.62, 2.62, 2.58, 2.51, 2.46, 2.39, 2.23], "In5–O260": [2.3, 2.3, 2.32, 2.36, 2.42, 2.51, 3.09], "In27–O207": [2.66, 2.65, 2.62, 2.52, 2.39, 2.32, 2.31], "Hf142–H262": [3.37, 3.03, 3.05, 3.07, 2.97, 2.51, 2.38], "Hf144–O195": [2.45, 2.45, 2.44, 2.46, 2.49, 2.51, 2.98], "Hf158–H261": [3.31, 3.16, 2.78, 2.35, 2.0, 1.96, 1.97], "Hf158–H262": [2.63, 2.75, 2.53, 2.35, 2.03, 1.97, 2.0], "Hf163–H261": [3.73, 3.2, 2.91, 2.77, 2.51, 2.06, 2.08], "Hf177–H261": [2.73, 2.58, 2.6, 2.55, 2.36, 2.17, 2.16], "Hf177–H262": [2.42, 2.47, 2.71, 2.85, 2.82, 3.01, 3.04], "H261–H262": [0.76, 0.75, 0.75, 0.75, 1.05, 1.98, 2.04]}}}, "hydrogen's_vibrations_in_r²SCAN": {"moving_atoms_with_all_others_held": ["H261", "H262"], "harmonic_modes_per_cm": {"start": [340, 434, 564, 643, 731, 3983], "top": ["764i", 493, 801, 1066, 1202, 1480], "end": [778, 988, 1031, 1112, 1170, 1535]}, "zero_point_energy_to_add_eV": {"barrier": {"H": -0.103, "D": -0.073}, "reverse_barrier": {"H": -0.097, "D": -0.069}, "reaction_energy": {"H": -0.005, "D": -0.004}}}, "electrons_in_HSE06": {"gap of amorphous In₃GaZn₂O₈, eV": 2.26, "start": {"iao_charges": {"H261": 0.12, "H262": -0.1, "Hf158": 1.56, "Hf177": 1.47, "Hf163": 1.47}}, "top": {"iao_charges": {"H261": -0.1, "H262": -0.02, "Hf158": 1.39, "Hf177": 1.46, "Hf163": 1.43}, "hirshfeld_spins": {"Hf158": -0.24, "H262": -0.22, "Hf163": -0.11, "H261": -0.11}}, "end": {"iao_charges": {"H261": -0.24, "H262": -0.33, "Hf158": 1.41, "Hf177": 1.48, "Hf163": 1.43}, "localised orbitals over the valence edge of amorphous In₃GaZn₂O₈": [{"eV": 1.28, "spin": "both", "filling": 1.0, "largest_shares": {"H262": 0.52}}]}}, "ends_in_r²SCAN": {"start": [{"atom": "H261", "bonds_angstrom": {"H262": 0.761}}, {"atom": "H262", "bonds_angstrom": {"H261": 0.761, "Hf177": 2.424}, "bond_angles_degrees": [105.3]}, {"atom": "Hf158", "bonds_angstrom": {"O258": 1.948, "O226": 2.009, "O223": 2.077, "O100": 2.17, "O241": 2.287, "O219": 2.407}}, {"atom": "Hf177", "bonds_angstrom": {"O214": 2.017, "O255": 2.017, "O252": 2.1, "O241": 2.131, "O232": 2.135, "O120": 2.192, "H262": 2.424}}, {"atom": "Hf163", "bonds_angstrom": {"O202": 2.043, "O88": 2.048, "O97": 2.085, "O252": 2.116, "O223": 2.168, "O127": 2.187, "O232": 2.323}}], "end": [{"atom": "H261", "bonds_angstrom": {"Hf158": 1.974, "Hf163": 2.076, "Hf177": 2.163}, "bond_angles_degrees": [99.1, 109.6, 114.7]}, {"atom": "H262", "bonds_angstrom": {"Hf158": 2.004, "Hf142": 2.385}, "bond_angles_degrees": [160.1]}, {"atom": "Hf158", "bonds_angstrom": {"H261": 1.974, "H262": 2.004, "O258": 2.072, "O226": 2.14, "O100": 2.188, "O241": 2.22, "O223": 2.275, "O219": 2.533}}, {"atom": "Hf177", "bonds_angstrom": {"O255": 2.04, "O214": 2.076, "O241": 2.112, "O232": 2.112, "O252": 2.132, "H261": 2.163, "O120": 2.273}}, {"atom": "Hf163", "bonds_angstrom": {"O202": 2.039, "H261": 2.076, "O88": 2.112, "O223": 2.128, "O97": 2.155, "O252": 2.157, "O127": 2.242, "O232": 2.359}}]}, "near_atoms_in_r²SCAN_angstrom": {"start": {"H262": [-0.31, 0.17, -0.74], "H261": [-0.94, -0.26, -0.74], "Hf158": [1.76, 1.18, 0.54], "O219": [-0.47, 1.55, 1.35], "O241": [1.89, -0.71, -0.75], "O87": [-2.33, -1.43, -0.34], "Hf177": [0.96, -0.58, -2.66], "O106": [-0.92, -1.12, 2.43], "O100": [2.04, -0.37, 2.04], "O200": [0.64, -2.65, 1.04], "Hf142": [-1.39, -2.56, 0.93], "O120": [0.44, -2.52, -1.8], "O252": [-0.42, 0.94, -3.1], "Hf166": [-2.09, 2.52, 0.3], "O92": [-2.77, 1.46, -1.19], "O223": [1.69, 2.87, -0.66], "O258": [2.02, 2.24, 2.15], "Hf163": [0.49, 2.73, -2.45], "O232": [2.2, 1.16, -2.58], "Hf151": [0.93, -1.84, 2.99], "O202": [-0.89, 3.39, -1.09], "O226": [3.7, 0.93, 0.06], "Hf160": [3.86, -0.29, -1.59], "O255": [-0.13, -1.36, -4.17], "O214": [2.72, -1.32, -3.33], "Hf168": [-0.58, -3.23, -3.44], "O88": [-0.93, 3.65, -3.61], "O97": [1.53, 3.08, -4.23], "O127": [1.09, 4.82, -2.26], "Hf178": [-0.35, 2.92, -5.46], "O207": [3.8, -0.79, 4.69], "In27": [3.2, -0.1, 7.19], "Hf144": [1.51, 4.66, -7.4], "O195": [3.66, 5.45, -8.28], "O191": [-4.28, -5.24, -9.23], "In5": [5.1, -4.61, -11.18], "O260": [4.4, -3.93, -13.27]}, "top, those over 0.1 Å from the start": {"H262": [0.0, 0.0, 0.0], "H261": [0.12, 0.69, -0.78], "Hf158": [1.69, 1.06, 0.4], "O219": [-0.71, 1.61, 1.51], "O241": [2.01, -0.85, -0.79], "O223": [1.83, 2.91, -0.68], "O258": [1.84, 2.18, 2.09], "Hf163": [0.47, 2.64, -2.33], "O88": [-0.96, 3.58, -3.54], "O207": [3.79, -0.73, 4.78], "In27": [3.25, -0.09, 7.02], "In5": [5.14, -4.66, -11.11]}, "end, those over 0.1 Å from the start": {"H262": [0.05, -0.42, 0.37], "H261": [0.31, 0.97, -1.11], "Hf158": [1.53, 0.93, 0.44], "O219": [-0.67, 1.64, 1.46], "O241": [2.01, -0.87, -0.78], "Hf177": [0.9, -0.54, -2.54], "O106": [-0.93, -1.1, 2.58], "O200": [0.77, -2.73, 1.15], "Hf142": [-1.23, -2.37, 0.85], "O120": [0.37, -2.58, -1.69], "O252": [-0.42, 0.95, -3.29], "O223": [1.82, 2.89, -0.68], "O258": [1.83, 2.14, 2.09], "Hf163": [0.48, 2.65, -2.32], "O202": [-0.86, 3.41, -0.99], "O226": [3.63, 0.84, 0.05], "O88": [-0.97, 3.59, -3.52], "Hf178": [-0.37, 2.85, -5.33], "O207": [3.8, -0.73, 4.8], "In27": [3.29, -0.07, 6.95], "Hf144": [1.38, 4.56, -7.36], "O195": [3.95, 5.53, -8.52], "In5": [5.15, -4.85, -10.65], "O260": [4.26, -3.95, -13.46]}}, "other_routes_in_r²SCAN": ["Its top lies 1.24 eV under the given one's, and in it H261–H262 doesn't change as named."], "run_times": ["r²SCAN relaxation in our DFT code (260 atoms): 135 s on 16 vCPUs (AMD EPYC).", "r²SCAN single point with a search for lower states in our DFT code, 5 runs (259 to 261 atoms): 209 to 1,550 s each on 32 vCPUs (AMD EPYC, Intel Xeon).", "sketches of the reaction's routes from a model of springs: 4 s on 2 vCPUs (AMD EPYC).", "searches for saddles and their ends with a learned potential, and not DFT (261 atoms): 41 s on one shared H100.", "r²SCAN single point in our DFT code, 2 runs (261 atoms): 102 to 181 s each on 16 vCPUs (AMD EPYC).", "r²SCAN relaxation of a reaction's end in our DFT code, 5 runs (259 to 261 atoms): 291 to 757 s each on 16 vCPUs (AMD EPYC, Intel Xeon).", "r²SCAN elastic band in our DFT code, 2 runs (261 atoms): 757 to 1,579 s each on 32 vCPUs (AMD EPYC, Intel Xeon).", "HSE06 single point with a search for lower states in our DFT code, 4 runs (259 to 261 atoms): 63 to 146 s each on one H200.", "HSE06 single point with a search for lower states in our DFT code (260 atoms): 63 s on one H100.", "HISS single point with a search for lower states in our DFT code, 5 runs (259 to 261 atoms): 78 to 218 s each on one H200.", "RPBE single point with a search for lower states in our DFT code, 5 runs (259 to 261 atoms): 95 to 461 s each on 32 vCPUs (AMD EPYC, Intel Xeon).", "r²SCAN+rVV10 single point with a search for lower states in our DFT code, 5 runs (259 to 261 atoms): 114 to 685 s each on 32 vCPUs (AMD EPYC, Intel Xeon).", "r²SCAN displacements of hydrogen in our DFT code, 3 runs (261 atoms): 715 to 1,376 s each on 16 vCPUs (AMD EPYC, Intel Xeon)."]}